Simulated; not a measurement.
{"formula": "BaSr2MgSi2O8", "space_group": "P-3m1", "property": "surface energy and band edges", "of": {"face": "(0 0 0 1)", "termination": "half a plane of BaO2, with Si at 1.60 Å beneath it as cut"}, "method": {"name": "r²SCAN on a slab, with HSE06 for the band edges that are marked so", "program": "dft", "known_error": "In our tests on ten faces, ionisation energies were on average 0.4 eV off in HSE06 and 0.8 in r²SCAN, and up to 1.1 and 1.7 too low (MgO), and seven faces' affinities 0.3 and 0.4 eV off on average, and up to 0.9 and 1.2; the surface energy is untested."}, "notes": ["The band edges are the crystal's own, and leave out the face's states in the gap.", "The cut leaves half of one plane on each side, and a face that ends in a whole plane can have very different values.", "The cut breaks 22.9 Ba–O (2.81 to 3.17 Å) and 7.6 Sr–O (2.38 Å) bonds per nm², for the two new faces together.", "The slab is bare and stoichiometric. A learned potential (PET-OMat) chose its cut and starting positions, from which r²SCAN relaxed it, with its middle held. A reconstruction may have been missed.", "The remaining notes are on the crystal's structure and ground state.", "The gap in r²SCAN is typically 20 to 30% too narrow, by our tests."], "caution": "Some of these results are doubtful; see the notes after them.", "structure": {"cell": {"a": 5.495, "c": 7.02}, "sites": [["Ba", "1a", 0, 0, 0], ["Sr", "2d", "1/3", "2/3", 0.3381], ["Mg", "1b", 0, 0, 0.5], ["Si", "2d", "1/3", "2/3", 0.7706], ["O", "2d", "1/3", "2/3", 0.9988], ["O", "6i", 0.1751, 0.8249, 0.6771]], "relaxed_in": "r²SCAN", "starting_structure": "a calculated one from the Materials Project", "slab": {"atoms": 84, "thickness_A": 21.1, "surface_cell": {"a": 5.5, "b": 9.52, "gamma": 90.0}}}, "values": {"surface_energy_J_per_m2": 1.12, "ionisation_energy_eV": 5.91, "electron_affinity_eV": 0.15, "ionisation_energy_hse06_eV": 6.65, "electron_affinity_hse06_eV": -0.01, "gap_at_face_eV": 4.46, "filled_surface_states_above_valence_top_eV": 0.24, "empty_surface_states_below_conduction_bottom_eV": 1.05, "tensile_surface_stress_averaged_over_directions_N_per_m": 1.0, "outer_atoms_move_out_from_slab_middle_A": {"O": -0.08, "Ba": -0.1}}, "ground_state": {"method": "r²SCAN", "program": "dft", "energy_above_hull_meV_per_atom": 0, "magnetic_order": "none"}, "notes_on_the_results": {"notes": ["The lowest of the face's empty states lies only 1.21 eV under the vacuum level, and so may reach well outside the face."]}, "run_times": {"this_property": ["The learned potential PET-OMat, first guess at the structure, which DFT may not use (14 atoms): 7 s on 4 vCPUs (AMD EPYC).", "The learned potential PET-OMat, screening and relaxations of candidate slabs, 4 runs (at most 128 atoms): from 2.1 min (1 face) to 13 min (12 faces) on 16 vCPUs (AMD EPYC), summing to 21 min.", "r²SCAN relaxation in a fixed cell, 6 runs (6 k-points, cell with vacuum): from 31 s (56 atoms, 6 steps) to 1.7 min (140 atoms, 7 steps) on 16 vCPUs (AMD EPYC), summing to 5.1 min.", "r²SCAN single point, 8 runs (cell with vacuum): from 17 s (56 atoms, 9 k-points) to 76 s (140 atoms, 6 k-points) on 16 vCPUs (AMD EPYC), summing to 4.3 min.", "r²SCAN single point, 4 runs: from 8 s (14 atoms, 81 k-points) to 50 s (56 atoms, 4 k-points, cell with vacuum) on 4 vCPUs (AMD EPYC), summing to 1.8 min.", "r²SCAN single point with band energies, 3 runs (cell with vacuum): from 86 s (84 atoms, 9 k-points, bands at 17 k-points) to 3.9 min (140 atoms, 6 k-points, bands at 17 k-points) on 16 vCPUs (AMD EPYC), summing to 7.0 min.", "r²SCAN single point with band energies (14 atoms, 36 k-points, bands at 1 k-point): 8 s on 4 vCPUs (AMD EPYC).", "HSE06 single point (14 atoms, 36 k-points): 12 s on 16 vCPUs (AMD EPYC).", "HSE06 single point, 3 runs (cell with vacuum): from 11 min (56 atoms, 6 k-points) to 86 min (84 atoms, 4 k-points) on 16 vCPUs (AMD EPYC), summing to 1.9 h.", "Together these used 41 vCPU-hours.", "These runs were for 3 cuts of its faces together."]}}